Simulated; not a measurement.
{"series": "on β-Si₃N₄(0001) with 6.0 NH₂ and 6.0 NH per nm²: M(C₅H₅)(NMe₂)₃ binds at N–H and loses NMe₂ as HNMe₂", "what_changes": "the central atom M", "about": "These values are gathered from the members' own records, and the series may have further members that aren't given here. A pair of members is compared in the methods that have both. The methods disagree on it if two put it in opposite orders, each by more than any stated margin, and it's otherwise too close to tell if one is within that margin. Signs are counted likewise. A percentage is null where the mean size is within the margin. Agreement between methods doesn't show that they're right.", "quantities": [{"quantity": "the barrier from the lowest earlier minimum on the surface to the saddle, in eV", "methods_and_checks": ["Plane-wave PAW DFT on slabs in the DFT code, with no zero-point terms. A learned potential proposed the structures, r²SCAN+rVV10 converged them, and any other method is a single point on those. This sort of step missed our check against measurements. Against 4 measured apparent activation energies, of silanes with silica's OH and of water with Al–CH₃, with zero-point terms added, r²SCAN+rVV10 was off by 0.27 eV on average (31% of their mean size), and too low in 2. On the same structures the error was 0.26 eV (30%) in HSE06-D3(BJ), 0.28 eV (33%) in rev-vdW-DF2, 0.48 eV (56%) in RPBE. Of 5 differences over 0.3 eV between those cases, r²SCAN+rVV10 had the right sign in 3, and was off by 0.45 eV (55%) on average. One reference was measured in supercritical CO₂, and one is our slope through two measured rates. No barrier of a metal precursor, or on a nitride, was checked. As a rough test of energies, one molecule's ligand exchanges in r²SCAN+rVV10 released this share of a whole cycle's measured heat, which includes the film's condensation: 72% for Al₂O₃. RPBE has no dispersion term, so can put a state that dispersion binds, as it does a large adsorbed molecule, far too high. The methods' agreement is therefore also counted without it."], "members": [{"member": "Hf", "note": "Its own record lists a doubt.", "r²SCAN+rVV10": 1.17, "HSE06-D3(BJ)": 1.16, "rev-vdW-DF2": 1.25, "RPBE": 2.03, "ωB97M-V": 1.19}, {"member": "Zr", "note": "Its own record lists a doubt.", "r²SCAN+rVV10": 1.08, "HSE06-D3(BJ)": 1.1, "rev-vdW-DF2": 1.17, "RPBE": 1.95, "ωB97M-V": 1.12}], "agreement": {"margin": 0.03, "all methods but RPBE": {"on_each_member's_sign": {"agree": 2, "disagree": 0}, "on_each_pair's_order": {"agree": 1, "disagree": 0}}, "all methods": {"on_each_member's_sign": {"agree": 2, "disagree": 0}, "on_each_pair's_order": {"agree": 1, "disagree": 0}}, "HSE06-D3(BJ) against r²SCAN+rVV10": {"on_each_member's_sign": {"agree": 2, "disagree": 0}, "on_each_pair's_order": {"agree": 1, "disagree": 0}, "mean_difference": 0.005, "mean_absolute_difference_as_percent_of_the_mean_size": 1.3, "mean_absolute_difference_in_changes_between_members_as_percent_of_their_mean_size": 33.3}, "rev-vdW-DF2 against r²SCAN+rVV10": {"on_each_member's_sign": {"agree": 2, "disagree": 0}, "on_each_pair's_order": {"agree": 1, "disagree": 0}, "mean_difference": 0.085, "mean_absolute_difference_as_percent_of_the_mean_size": 7.6, "mean_absolute_difference_in_changes_between_members_as_percent_of_their_mean_size": 11.1}, "ωB97M-V against r²SCAN+rVV10": {"on_each_member's_sign": {"agree": 2, "disagree": 0}, "on_each_pair's_order": {"agree": 1, "disagree": 0}, "mean_difference": 0.03, "mean_absolute_difference_as_percent_of_the_mean_size": 2.7, "mean_absolute_difference_in_changes_between_members_as_percent_of_their_mean_size": 22.2}, "RPBE against r²SCAN+rVV10": {"on_each_member's_sign": {"agree": 2, "disagree": 0}, "on_each_pair's_order": {"agree": 1, "disagree": 0}, "mean_difference": 0.865, "mean_absolute_difference_as_percent_of_the_mean_size": 76.9, "mean_absolute_difference_in_changes_between_members_as_percent_of_their_mean_size": 11.1}}}, {"quantity": "the largest rise on the whole way from the reactants to the products, any desorption included, in eV", "methods_and_checks": ["Plane-wave PAW DFT on slabs in the DFT code, with no zero-point terms. A learned potential proposed the structures, r²SCAN+rVV10 converged them, and any other method is a single point on those. This sort of step missed our check against measurements. Against 4 measured apparent activation energies, of silanes with silica's OH and of water with Al–CH₃, with zero-point terms added, r²SCAN+rVV10 was off by 0.27 eV on average (31% of their mean size), and too low in 2. On the same structures the error was 0.26 eV (30%) in HSE06-D3(BJ), 0.28 eV (33%) in rev-vdW-DF2, 0.48 eV (56%) in RPBE. Of 5 differences over 0.3 eV between those cases, r²SCAN+rVV10 had the right sign in 3, and was off by 0.45 eV (55%) on average. One reference was measured in supercritical CO₂, and one is our slope through two measured rates. No barrier of a metal precursor, or on a nitride, was checked. As a rough test of energies, one molecule's ligand exchanges in r²SCAN+rVV10 released this share of a whole cycle's measured heat, which includes the film's condensation: 72% for Al₂O₃. RPBE has no dispersion term, so can put a state that dispersion binds, as it does a large adsorbed molecule, far too high. The methods' agreement is therefore also counted without it."], "members": [{"member": "Hf", "note": "Its own record lists a doubt.", "r²SCAN+rVV10": 1.17, "HSE06-D3(BJ)": 1.16, "rev-vdW-DF2": 1.25, "RPBE": 2.59, "ωB97M-V": 1.19}, {"member": "Zr", "note": "Its own record lists a doubt.", "r²SCAN+rVV10": 1.08, "HSE06-D3(BJ)": 1.1, "rev-vdW-DF2": 1.17, "RPBE": 2.45, "ωB97M-V": 1.12}], "agreement": {"margin": 0.03, "all methods but RPBE": {"on_each_member's_sign": {"agree": 2, "disagree": 0}, "on_each_pair's_order": {"agree": 1, "disagree": 0}}, "all methods": {"on_each_member's_sign": {"agree": 2, "disagree": 0}, "on_each_pair's_order": {"agree": 1, "disagree": 0}}, "HSE06-D3(BJ) against r²SCAN+rVV10": {"on_each_member's_sign": {"agree": 2, "disagree": 0}, "on_each_pair's_order": {"agree": 1, "disagree": 0}, "mean_difference": 0.005, "mean_absolute_difference_as_percent_of_the_mean_size": 1.3, "mean_absolute_difference_in_changes_between_members_as_percent_of_their_mean_size": 33.3}, "rev-vdW-DF2 against r²SCAN+rVV10": {"on_each_member's_sign": {"agree": 2, "disagree": 0}, "on_each_pair's_order": {"agree": 1, "disagree": 0}, "mean_difference": 0.085, "mean_absolute_difference_as_percent_of_the_mean_size": 7.6, "mean_absolute_difference_in_changes_between_members_as_percent_of_their_mean_size": 11.1}, "ωB97M-V against r²SCAN+rVV10": {"on_each_member's_sign": {"agree": 2, "disagree": 0}, "on_each_pair's_order": {"agree": 1, "disagree": 0}, "mean_difference": 0.03, "mean_absolute_difference_as_percent_of_the_mean_size": 2.7, "mean_absolute_difference_in_changes_between_members_as_percent_of_their_mean_size": 22.2}, "RPBE against r²SCAN+rVV10": {"on_each_member's_sign": {"agree": 2, "disagree": 0}, "on_each_pair's_order": {"agree": 1, "disagree": 0}, "mean_difference": 1.4, "mean_absolute_difference_as_percent_of_the_mean_size": 124.0, "mean_absolute_difference_in_changes_between_members_as_percent_of_their_mean_size": 55.6}}}, {"quantity": "the saddle's energy from the gas, in eV", "methods_and_checks": ["Plane-wave PAW DFT on slabs in the DFT code, with no zero-point terms. A learned potential proposed the structures, r²SCAN+rVV10 converged them, and any other method is a single point on those. This sort of step missed our check against measurements. Against 4 measured apparent activation energies, of silanes with silica's OH and of water with Al–CH₃, with zero-point terms added, r²SCAN+rVV10 was off by 0.27 eV on average (31% of their mean size), and too low in 2. On the same structures the error was 0.26 eV (30%) in HSE06-D3(BJ), 0.28 eV (33%) in rev-vdW-DF2, 0.48 eV (56%) in RPBE. Of 5 differences over 0.3 eV between those cases, r²SCAN+rVV10 had the right sign in 3, and was off by 0.45 eV (55%) on average. One reference was measured in supercritical CO₂, and one is our slope through two measured rates. No barrier of a metal precursor, or on a nitride, was checked. As a rough test of energies, one molecule's ligand exchanges in r²SCAN+rVV10 released this share of a whole cycle's measured heat, which includes the film's condensation: 72% for Al₂O₃. RPBE has no dispersion term, so can put a state that dispersion binds, as it does a large adsorbed molecule, far too high. The methods' agreement is therefore also counted without it."], "members": [{"member": "Hf", "note": "Its own record lists a doubt.", "r²SCAN+rVV10": 0.28, "HSE06-D3(BJ)": 0.23, "rev-vdW-DF2": 0.5, "RPBE": 2.59, "ωB97M-V": 0.26}, {"member": "Zr", "note": "Its own record lists a doubt.", "r²SCAN+rVV10": 0.15, "HSE06-D3(BJ)": 0.14, "rev-vdW-DF2": 0.38, "RPBE": 2.45, "ωB97M-V": 0.16}], "agreement": {"margin": 0.03, "all methods but RPBE": {"on_each_member's_sign": {"agree": 2, "disagree": 0}, "on_each_pair's_order": {"agree": 1, "disagree": 0}}, "all methods": {"on_each_member's_sign": {"agree": 2, "disagree": 0}, "on_each_pair's_order": {"agree": 1, "disagree": 0}}, "HSE06-D3(BJ) against r²SCAN+rVV10": {"on_each_member's_sign": {"agree": 2, "disagree": 0}, "on_each_pair's_order": {"agree": 1, "disagree": 0}, "mean_difference": -0.03, "mean_absolute_difference_as_percent_of_the_mean_size": 14.0, "mean_absolute_difference_in_changes_between_members_as_percent_of_their_mean_size": 30.8}, "rev-vdW-DF2 against r²SCAN+rVV10": {"on_each_member's_sign": {"agree": 2, "disagree": 0}, "on_each_pair's_order": {"agree": 1, "disagree": 0}, "mean_difference": 0.225, "mean_absolute_difference_as_percent_of_the_mean_size": 104.7, "mean_absolute_difference_in_changes_between_members_as_percent_of_their_mean_size": 7.7}, "ωB97M-V against r²SCAN+rVV10": {"on_each_member's_sign": {"agree": 2, "disagree": 0}, "on_each_pair's_order": {"agree": 1, "disagree": 0}, "mean_difference": -0.005, "mean_absolute_difference_as_percent_of_the_mean_size": 7.0, "mean_absolute_difference_in_changes_between_members_as_percent_of_their_mean_size": 23.1}, "RPBE against r²SCAN+rVV10": {"on_each_member's_sign": {"agree": 2, "disagree": 0}, "on_each_pair's_order": {"agree": 1, "disagree": 0}, "mean_difference": 2.3, "mean_absolute_difference_as_percent_of_the_mean_size": 1072.1, "mean_absolute_difference_in_changes_between_members_as_percent_of_their_mean_size": 7.7}}}, {"quantity": "the adsorption energy, in eV", "methods_and_checks": ["Plane-wave PAW DFT on slabs in the DFT code, with no zero-point terms. A learned potential proposed the structures, r²SCAN+rVV10 converged them, and any other method is a single point on those. This sort of step missed our check against measurements. Against 4 measured apparent activation energies, of silanes with silica's OH and of water with Al–CH₃, with zero-point terms added, r²SCAN+rVV10 was off by 0.27 eV on average (31% of their mean size), and too low in 2. On the same structures the error was 0.26 eV (30%) in HSE06-D3(BJ), 0.28 eV (33%) in rev-vdW-DF2, 0.48 eV (56%) in RPBE. Of 5 differences over 0.3 eV between those cases, r²SCAN+rVV10 had the right sign in 3, and was off by 0.45 eV (55%) on average. One reference was measured in supercritical CO₂, and one is our slope through two measured rates. No barrier of a metal precursor, or on a nitride, was checked. As a rough test of energies, one molecule's ligand exchanges in r²SCAN+rVV10 released this share of a whole cycle's measured heat, which includes the film's condensation: 72% for Al₂O₃. RPBE has no dispersion term, so can put a state that dispersion binds, as it does a large adsorbed molecule, far too high. The methods' agreement is therefore also counted without it."], "members": [{"member": "Hf", "note": "Its own record lists a doubt.", "r²SCAN+rVV10": -0.89, "HSE06-D3(BJ)": -0.92, "rev-vdW-DF2": -0.74, "RPBE": 0.56, "ωB97M-V": -0.93}, {"member": "Zr", "note": "Its own record lists a doubt.", "r²SCAN+rVV10": -0.93, "HSE06-D3(BJ)": -0.97, "rev-vdW-DF2": -0.79, "RPBE": 0.51, "ωB97M-V": -0.96}], "agreement": {"margin": 0.03, "all methods but RPBE": {"on_each_member's_sign": {"agree": 2, "disagree": 0}, "on_each_pair's_order": {"agree": 0, "disagree": 0, "too_close_to_tell": 1}}, "all methods": {"on_each_member's_sign": {"agree": 0, "disagree": 2}, "on_each_pair's_order": {"agree": 0, "disagree": 0, "too_close_to_tell": 1}}, "HSE06-D3(BJ) against r²SCAN+rVV10": {"on_each_member's_sign": {"agree": 2, "disagree": 0}, "on_each_pair's_order": {"agree": 1, "disagree": 0}, "mean_difference": -0.035, "mean_absolute_difference_as_percent_of_the_mean_size": 3.8, "mean_absolute_difference_in_changes_between_members_as_percent_of_their_mean_size": 25.0}, "rev-vdW-DF2 against r²SCAN+rVV10": {"on_each_member's_sign": {"agree": 2, "disagree": 0}, "on_each_pair's_order": {"agree": 1, "disagree": 0}, "mean_difference": 0.145, "mean_absolute_difference_as_percent_of_the_mean_size": 15.9, "mean_absolute_difference_in_changes_between_members_as_percent_of_their_mean_size": 25.0}, "ωB97M-V against r²SCAN+rVV10": {"on_each_member's_sign": {"agree": 2, "disagree": 0}, "on_each_pair's_order": {"agree": 0, "disagree": 0, "too_close_to_tell": 1}, "mean_difference": -0.035, "mean_absolute_difference_as_percent_of_the_mean_size": 3.8, "mean_absolute_difference_in_changes_between_members_as_percent_of_their_mean_size": 25.0}, "RPBE against r²SCAN+rVV10": {"on_each_member's_sign": {"agree": 0, "disagree": 2}, "on_each_pair's_order": {"agree": 1, "disagree": 0}, "mean_difference": 1.45, "mean_absolute_difference_as_percent_of_the_mean_size": 158.8, "mean_absolute_difference_in_changes_between_members_as_percent_of_their_mean_size": 25.0}}}, {"quantity": "the reaction energy, in eV", "methods_and_checks": ["Plane-wave PAW DFT on slabs in the DFT code, with no zero-point terms. A learned potential proposed the structures, r²SCAN+rVV10 converged them, and any other method is a single point on those. This sort of step missed our check against measurements. Against 4 measured apparent activation energies, of silanes with silica's OH and of water with Al–CH₃, with zero-point terms added, r²SCAN+rVV10 was off by 0.27 eV on average (31% of their mean size), and too low in 2. On the same structures the error was 0.26 eV (30%) in HSE06-D3(BJ), 0.28 eV (33%) in rev-vdW-DF2, 0.48 eV (56%) in RPBE. Of 5 differences over 0.3 eV between those cases, r²SCAN+rVV10 had the right sign in 3, and was off by 0.45 eV (55%) on average. One reference was measured in supercritical CO₂, and one is our slope through two measured rates. No barrier of a metal precursor, or on a nitride, was checked. As a rough test of energies, one molecule's ligand exchanges in r²SCAN+rVV10 released this share of a whole cycle's measured heat, which includes the film's condensation: 72% for Al₂O₃. RPBE has no dispersion term, so can put a state that dispersion binds, as it does a large adsorbed molecule, far too high. The methods' agreement is therefore also counted without it."], "members": [{"member": "Hf", "note": "Its own record lists a doubt.", "r²SCAN+rVV10": -0.5, "HSE06-D3(BJ)": -0.67, "rev-vdW-DF2": -0.33, "RPBE": 0.66, "ωB97M-V": -0.63}, {"member": "Zr", "note": "Its own record lists a doubt.", "r²SCAN+rVV10": -0.53, "HSE06-D3(BJ)": -0.71, "rev-vdW-DF2": -0.37, "RPBE": 0.66, "ωB97M-V": -0.66}], "agreement": {"margin": 0.03, "all methods but RPBE": {"on_each_member's_sign": {"agree": 2, "disagree": 0}, "on_each_pair's_order": {"agree": 0, "disagree": 0, "too_close_to_tell": 1}}, "all methods": {"on_each_member's_sign": {"agree": 0, "disagree": 2}, "on_each_pair's_order": {"agree": 0, "disagree": 0, "too_close_to_tell": 1}}, "HSE06-D3(BJ) against r²SCAN+rVV10": {"on_each_member's_sign": {"agree": 2, "disagree": 0}, "on_each_pair's_order": {"agree": 0, "disagree": 0, "too_close_to_tell": 1}, "mean_difference": -0.175, "mean_absolute_difference_as_percent_of_the_mean_size": 34.0, "mean_absolute_difference_in_changes_between_members_as_percent_of_their_mean_size": 33.3}, "rev-vdW-DF2 against r²SCAN+rVV10": {"on_each_member's_sign": {"agree": 2, "disagree": 0}, "on_each_pair's_order": {"agree": 0, "disagree": 0, "too_close_to_tell": 1}, "mean_difference": 0.165, "mean_absolute_difference_as_percent_of_the_mean_size": 32.0, "mean_absolute_difference_in_changes_between_members_as_percent_of_their_mean_size": 33.3}, "ωB97M-V against r²SCAN+rVV10": {"on_each_member's_sign": {"agree": 2, "disagree": 0}, "on_each_pair's_order": {"agree": 0, "disagree": 0, "too_close_to_tell": 1}, "mean_difference": -0.13, "mean_absolute_difference_as_percent_of_the_mean_size": 25.2, "mean_absolute_difference_in_changes_between_members_as_percent_of_their_mean_size": 0.0}, "RPBE against r²SCAN+rVV10": {"on_each_member's_sign": {"agree": 0, "disagree": 2}, "on_each_pair's_order": {"agree": 0, "disagree": 0, "too_close_to_tell": 1}, "mean_difference": 1.18, "mean_absolute_difference_as_percent_of_the_mean_size": 228.2, "mean_absolute_difference_in_changes_between_members_as_percent_of_their_mean_size": 100.0}}}]}